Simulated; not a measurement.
{"formula": "TiTaRh", "space_group": "C2/m", "property": "orbital make-up of the electronic states", "method": {"name": "r²SCAN, with Löwdin's projections of the states", "program": "our DFT code", "known_error": "In our tests on 61 crystals, our DFT code and VASP agreed within 0.05 eV on a centre and 1 point on a share nine times in ten, but another choice of orbitals often changes a share by 10 to 60% of itself, and typically moves a centre by 0.1 eV, or by 0.3 for an early metal's d and 0.7 for a metal's p."}, "notes": ["Our DFT code projects the states on free atoms' orbitals, made orthogonal by Löwdin's method, and our own script averages over energy, so counts and shares are approximate.", "A shell's centre is the mean energy of the middle 80% of its filled states, over all its element's atoms, and its marks are the means around their 10% and 90% points. Its count includes its share of the bonds, so a formally empty shell has one too.", "Energies are from the Fermi level, and states are counted down to −12 eV, or −17 for Ti 3d and Ta 5d. A shell may have gaps between its marks, so its centre is a mean and needn't be a level. Weight in a distant band can pull a mark far out, and the centre too.", "Densities of states are of both spins, and are converged to about 5%, except beside narrow peaks and in dips. Those at the Fermi level are averaged over about 0.1 eV, so beside a steep edge they take in its tail.", "The rest of the states lies in shells that aren't named, such as most elements' outer s, or in no orbital, as between the atoms. Most metals' empty p shells aren't projected on, so their neighbours' counts and shares take in part of that weight.", "These states are calculated without spin–orbit coupling, which would split Ta 5d."], "structure": {"cell": {"a": 10.267, "b": 3.148, "c": 6.234, "beta": 107.72}, "sites": [["Ti", "4i", 0.3402, 0, 0.1667], ["Ta", "4i", 0.3366, 0, 0.671], ["Rh", "2a", 0, 0, 0], ["Rh", "2c", 0, 0, 0.5]], "relaxed_in": "r²SCAN", "starting_structure": "a calculated one from the Alexandria database"}, "values": {"filled_shells": {"Ti 3d": {"electrons_per_atom": 2.8, "centre_eV": -2.11, "lower_mark_eV": -4.5, "upper_mark_eV": -0.6}, "Ta 5d": {"electrons_per_atom": 4.0, "centre_eV": -2.78, "lower_mark_eV": -4.9, "upper_mark_eV": -0.9}, "Rh 4d": {"electrons_per_atom": 8.3, "centre_eV": -3.64, "lower_mark_eV": -5.0, "upper_mark_eV": -1.7}}, "states_at_the_fermi_level_per_eV_per_atom": 0.67, "mean_states_per_eV_per_atom_in_ranges_from_the_fermi_level": {"−1.5 to 0 eV": 0.72, "−0.3 to 0 eV": 0.71, "0 to 0.3 eV": 0.73, "0 to 1.5 eV": 1.36}, "shares_at_the_fermi_level_percent": {"Ti 3d": 30, "Rh 4d": 30, "Ta 5d": 26, "the rest": 14}, "states_at_the_fermi_level_per_eV_per_atom_of_its_element": {"Ti 3d": 0.61, "Ta 5d": 0.54, "Rh 4d": 0.6}}, "ground_state": {"method": "r²SCAN", "program": "our DFT code", "energy_above_hull_meV_per_atom": 67, "magnetic_order": "none"}, "notes_on_the_results": {"notes": ["Within 1.5 eV of the Fermi level the density of states, per eV and atom and averaged over about 0.1 eV, is highest (2.31) at +0.85 eV. Within 1.5 eV of the Fermi level it is lowest (0.36) at −0.50 eV."]}, "run_times": {"this_property": ["Our DFT code, r²SCAN single point with density of states (6 atoms, 864 k-points, 5,324-point k-mesh for the density of states): 22 s on 16 vCPUs (AMD EPYC)."]}}